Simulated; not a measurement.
{"film": "amorphous In–Ga–Zn oxide (In:Ga:Zn = 2:1:2)", "defect": "one H in an oxygen vacancy", "method": "Plane-wave PAW DFT in VASP 6.6.1, with the potentials In_d, Ga_d_GW, Zn, O and H, at 450 eV, in a periodic amorphous cell of about 72 metal atoms, made self-consistent at the one k-point (¼, ¼, ¼). Each run begins with a rough one in PBEsol, which in a charged cell gives a BRMIX warning, as it starts from neutral atoms. Every run is a single point at a structure that r²SCAN relaxed in our DFT code, in a cell that a learned potential had quenched. A defect's structure is a minimum from a search about one site. It needn't be the lowest there, nor its charge the stable one. The cell has one defect for about 100 O, and a uniform background cancels any charge. Its O are matched to the perfect film's by the least movement, which also names any vacant site, and a distance from the defect is from the nearest of that site and its H. r²SCAN and LAK are meta-GGAs, and HSE06 is a screened hybrid. A shift is a core electron's binding energy, as XPS sees it, less its element's mean in the perfect cell. An initial-state shift has no hole, and is that of the depth of r²SCAN's 1s level, for the metals too. A shift with the hole comes from the cost in total energy of taking an electron from one atom's O 1s, In 3d, Ga 2p or Zn 2p shell and out of the cell, while the valence electrons relax, without spin, and the atoms and the other core electrons are held. That cost less the 1s level's depth is set against its mean over eight O, or two atoms of that metal, drawn at random from the perfect cell, and the difference is added to the initial-state shift. A defect's cell is aligned with the perfect one on the levels of the half of the atoms that lie furthest from the defect. The atoms described are any hydroxyl's O, the nearest metal to any H on metal and, where electrons are trapped, the nearby metal or pair of metals whose spheres gain most s electrons in r²SCAN. Beside an H, those must also match the metals that hold the electrons in our DFT code. If that leaves no O or no metal, the most changed one is added, which is that within 4 Å whose 1s level the defect moves most, up or down. In, Ga and Zn count as bonded to O within 2.65, 2.35 and 2.5 Å, and to H within 2.45, 2.2 and 2.25, and H to O within 1.3.", "film's_making": "The film is modelled by 7 cubic, periodic and stoichiometric cells of 161 atoms, with no surface and no hydrogen of their own. A learned potential cooled each from a melt, at 10 K/ps from 1,900 to 700 K, at no pressure. 1 more of this film's cells was dropped for beginning to crystallise. r²SCAN relaxed the cells to zero pressure, though a cube keeps a shear stress of about 1 GPa, and aged them: it put a vacancy (neutral, and +2) or a proton at each O, or a hydride beside each metal atom, relaxed, undid that and relaxed again, and kept any form that was over 0.04 eV lower with no O–O or metal–metal bond. A wider search can still find lower ones. A sputtered or ALD film isn't made so, and its structure may differ.", "known_errors": "An initial-state shift can have the wrong sign beside a defect: in our first 450 or so defects, r²SCAN's hole added 0.4 to 1.0 eV at a hydroxyl, and took 0.3 to 1.0 eV from a metal with trapped electrons, 0.2 ± 0.1 from a hydride's metal and 0.1 ± 0.2 from an O beside a vacancy. Beside a charged defect that was alone, with no free carriers, the shifts would be roughly 0.2 eV higher for each positive charge and lower for each negative one, which can be 100% of them, and that isn't added. The few drawn atoms leave the zero of the shifts with a hole unsure by about 0.04 eV, or 8% of a shift of 0.5 eV. In five defects' cells, a cutoff of 600 eV or four k-points moved r²SCAN's shifts by at most 0.01 eV, or 2% of their mean size. Between gases, such shifts were within about 5% of those of PySCF with all electrons, though each metal had only two or three gases. No larger cell was tried, and no second code has repeated a film.", "lab_check": "Against hydroxyls' measured O 1s shifts in eight crystalline hydroxides and oxyhydroxides, r²SCAN's were 14% (0.16 eV) off on average, mostly too small, which passes our bar of 25%. LAK's and HSE06's were 12% off. In amorphous InGaZnO₄, ZnGa₂O₄ and ZnAl₂O₄, seven separations of O 1s from a metal's line, less the same in that metal's own oxide, were 92% (0.23 eV) off in r²SCAN, which misses that bar, though the sources themselves scatter by 0.1 to 0.3 eV. The shifts of metal–metal bonds in GaSe and InSe had the right sign and were 33% too small, but are too few for a test. No shift at a vacancy or a hydride was checked.", "series": "XPS shifts: single H atoms in oxygen vacancies in amorphous In–Ga–Zn oxide (In:Ga:Zn = 2:1:2)", "cell": {"name": "cell 3, site 116", "atoms_with_no_defect": "In28 Ga14 Zn28 O91", "side_Å": 12.62, "film's_density_g/cm³": 6.03}, "charge": "+1", "hydrogen_is": "H on metal", "metals_about_the_vacant_site_in_the_perfect_film": "In3Ga", "atoms_within_4_Å_of_the_defect_or_described_below,_by_their_numbers_in_this_cell,_xyz_in_Å": "the vacant site: 0.19 0.01 0.17; H 160: 0.00 0.00 0.00; Ga 41: -0.94 0.21 -1.24; O 120: 1.30 0.72 2.04; In 1: -0.68 -0.01 2.37; In 21: 1.35 2.22 0.19; In 25: 1.71 -1.96 0.41; O 124: 0.24 -1.98 1.90; O 113: 2.37 1.15 -1.34; O 87: -2.72 0.60 -0.80; O 70: -1.29 -1.35 -2.23; O 101: -0.49 2.85 -0.49; O 84: 1.59 -1.95 -1.57; O 107: -0.33 1.26 -2.70; O 105: -2.03 1.57 1.73; O 73: -2.45 -1.13 1.87; Ga 36: -3.24 0.35 1.06; O 82: 3.51 -1.02 0.88; Zn 46: 1.52 1.17 -3.17; Zn 69: 3.80 -0.14 -0.79; Zn 57: 3.08 -0.14 2.61; Zn 45: -1.12 -3.41 1.40; In 20: 0.04 -3.11 -2.36", "atoms": [{"line": "O 1s of atom 120", "is": "the most changed O within 4 Å", "neighbours_(and_how_many_O_each_metal_has)": "Zn at 2.05 Å (4 O), Zn at 2.06 Å (4 O), In at 2.13 Å (5 O), In at 2.38 Å (5 O)", "from_the_defect_Å": 2.29, "in_the_perfect_film": "Zn at 1.95 Å (4 O), Zn at 1.96 Å (4 O), In at 2.16 Å (6 O), In at 2.51 Å (5 O)", "moved_from_there_Å": 0.39, "initial-state_shift_in_r²SCAN_eV": 0.38, "of_which_the_change_from_the_perfect_film_eV": 0.58, "shift_with_the_hole_eV": {"r²SCAN": 0.0, "LAK": 0.01, "HSE06": 0.02}}, {"line": "Ga 2p of atom 41", "is": "the nearest metal to an H on metal", "neighbours": "O at 1.88, 1.88 and 1.90 Å; H at 1.57 Å; nearest metal In at 2.98 Å", "from_the_defect_Å": 1.57, "in_the_perfect_film": "O at 1.82, 1.86, 1.87 and 1.90 Å; nearest metal In at 2.96 Å", "moved_from_there_Å": 0.04, "initial-state_shift_in_r²SCAN_eV": 0.53, "of_which_the_change_from_the_perfect_film_eV": 0.27, "shift_with_the_hole_eV": {"r²SCAN": 0.33, "LAK": 0.36, "HSE06": 0.32}}], "other_atoms_within_4_Å": {"columns": "the atom (and its neighbours), its distance from the defect in Å, its initial-state shift in r²SCAN, and the change in that from the perfect film, in eV", "rows": ["In 1 (5 O, was 6 O) 2.37 -0.05 0.34", "In 21 (5 O) 2.50 0.36 0.09", "In 25 (4 O, was 5 O) 2.50 0.42 0.35", "O 124 (In3Zn) 2.64 0.89 0.38", "O 113 (In2Zn2) 2.88 0.23 0.08", "O 87 (Ga2Zn2) 2.90 0.45 0.01", "O 70 (In2GaZn) 2.90 -0.08 -0.03", "O 101 (In3) 2.93 0.07 0.23", "O 84 (In3) 2.97 -0.15 0.31", "O 107 (In2GaZn) 2.99 0.48 0.07", "O 105 (In2Ga) 3.10 -0.35 0.16", "O 73 (InGaZn) 3.28 -0.34 0.19", "Ga 36 (4 O) 3.43 -0.05 0.09", "O 82 (In2Zn2) 3.55 0.29 0.16", "Zn 46 (4 O) 3.70 0.33 -0.01", "Zn 69 (4 O) 3.73 -0.04 0.00", "Zn 57 (4 O) 3.78 0.60 0.35", "Zn 45 (4 O) 3.86 0.39 0.06", "In 20 (6 O) 3.91 -0.53 0.02"]}, "initial-state_shifts_in_r²SCAN_of_the_cell's_90_O": {"mean_change_from_the_perfect_film_of_the_11_within_4_Å_eV": 0.19, "greatest_eV": {"here": 0.89, "at_the_same_sites_in_the_perfect_film": 0.59}, "number_over_+0.8_eV": {"here": 1, "at_the_same_sites_in_the_perfect_film": 0}}, "rough_addition_to_the_shifts_beside_the_defect_if_it_were_alone,_with_no_background_or_free_carriers,_as_a_point_charge_in_the_film's_calculated_static_permittivity_eV": 0.2, "mean_seconds_for_one_hole_on_16_vCPUs,_with_the_last_two_starting_from_r²SCAN's_orbitals": {"the start in PBEsol": 215, "r²SCAN": 416, "LAK": 497, "HSE06": 2443}, "run_times": ["r²SCAN ground state, with core levels and field gradients, in VASP, 2 runs (161 atoms): 564 to 828 s each on 16 vCPUs (AMD EPYC).", "single points with a core hole in r²SCAN, then LAK, then HSE06, in VASP, 2 runs (161 atoms): 3,569 to 3,576 s each on 16 vCPUs (AMD EPYC).", "LAK ground state, with core levels and field gradients, in VASP (161 atoms): 556 s on 16 vCPUs (Intel Xeon).", "HSE06 ground state, with core levels and field gradients, in VASP (161 atoms): 1,994 s on 16 vCPUs (AMD EPYC)."]}